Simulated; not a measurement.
{"formula": "Yb2Ti2O7", "space_group": "Fd-3m", "property": "orbital make-up of the electronic states", "method": {"name": "r²SCAN, with Löwdin's projections of the states", "program": "our DFT code", "known_error": "In our tests on 61 crystals, our DFT code and VASP agreed within 0.05 eV on a centre and 1 point on a share nine times in ten, but another choice of orbitals often changes a share by 10 to 60% of itself, and typically moves a centre by 0.1 eV, or by 0.3 for an early metal's d and 0.7 for a metal's p."}, "notes": ["Our DFT code projects the states on free atoms' orbitals, made orthogonal by Löwdin's method, and our own script averages over energy, so counts and shares are approximate.", "A shell's centre is the mean energy of the middle 80% of its filled states, over all its element's atoms, and its marks are the means around their 10% and 90% points. Its count includes its share of the bonds, so a formally empty shell has one too.", "What a shell has below the lowest energy that is counted, as in the 2s bands of N, O and F, is left out, so its count can be short.", "Energies are from the valence-band top, and states are counted down to −12 eV. A shell may have gaps between its marks, so its centre is a mean and needn't be a level. Weight in a distant band can pull a mark far out, and the centre too.", "The shares of the highest filled and the lowest empty state are means over any states that are degenerate with them. Those within 0.3 eV can differ, since a flatter band nearby can outweigh that state.", "The rest of the states lies in shells that aren't named, such as most elements' outer s, or in no orbital, as between the atoms. Most metals' empty p shells aren't projected on, so their neighbours' counts and shares take in part of that weight.", "The d shell of Yb is wide enough to take in part of the neighbours' states, so its weight in the filled states can be too high.", "These states are calculated without spin–orbit coupling, which would split Yb 4f.", "The remaining notes are on the crystal's structure and ground state.", "r²SCAN binds trivalent Yb too weakly, by about 0.6 eV for each Yb atom beyond its usual error, and divalent YbCl₂ by 0.4, in our tests against measurement. It also puts Yb's filled 4f levels too high, which narrows the gap of a compound of divalent Yb or closes it.", "Beside the open 4f shell of trivalent Ce, Eu or Yb, the gap in r²SCAN usually opens at the 4f levels, and was 4 to 8 times too narrow in our tests on five oxides.", "With spin–orbit coupling a gap in r²SCAN is usually too narrow, so it needn't be nearer the real one than the gap without.", "r²SCAN can choose the wrong magnetic order, or give one to a crystal that really has none."], "caution": "The crystal's structure or ground state is in some doubt; see the notes after the results.", "values": {"filled_shells": {"Yb 5d": {"electrons_per_atom": 1.1, "centre_eV": -3.4, "lower_mark_eV": -4.7, "upper_mark_eV": -1.4}, "Yb 4f": {"electrons_per_atom": 13.1, "centre_eV": -1.47, "lower_mark_eV": -2.5, "upper_mark_eV": -0.5}, "Ti 3d": {"electrons_per_atom": 1.9, "centre_eV": -3.58, "lower_mark_eV": -4.7, "upper_mark_eV": -1.6}, "O 2p": {"electrons_per_atom": 4.9, "centre_eV": -2.62, "lower_mark_eV": -4.4, "upper_mark_eV": -0.8}}, "shares_within_0.3_eV_of_the_valence_band_top_percent": {"Yb 4f": 52, "O 2p": 44, "Yb 5d": 1, "Ti 3d": 1, "the rest": 1}, "shares_within_0.3_eV_of_the_conduction_band_bottom_percent": {"Yb 4f": 87, "O 2p": 11, "the rest": 1}, "shares_of_the_highest_filled_state_percent": {"O 2p": 58, "Yb 4f": 40, "the rest": 1}, "shares_of_the_lowest_empty_state_percent": {"Yb 4f": 96, "O 2p": 3, "the rest": 1}, "other_spins_edge_below_the_valence_band_top_eV": 0.22, "other_spins_edge_above_the_conduction_band_bottom_eV": 2.29, "top_and_bottom_have_opposite_spins": false}, "structure": {"origin_choice": 2, "cell": {"a": 10.016}, "sites": [["Yb", "16c", 0, 0, 0], ["Ti", "16d", 0.5, 0.5, 0.5], ["O", "8a", 0.125, 0.125, 0.125], ["O", "48f", 0.4185, 0.125, 0.125]], "relaxed_in": "r²SCAN", "starting_structure": "a measured one from the Crystallography Open Database"}, "ground_state": {"method": "r²SCAN", "program": "our DFT code", "energy_above_hull_meV_per_atom": 0, "magnetic_order": "ferromagnetic", "kind_of_order_is_decided_in_this_method": false}, "notes_on_the_results": {"notes": ["The remaining notes are on the crystal's structure and ground state.", "The magnetic order is undecided, since the lowest states are too close to rank with confidence.", "The gap depends on the order: in r²SCAN and on the same k-points, another state, with opposed spins and no net moment, has a gap that is 0.08 eV wider."]}, "run_times": {"this_property": ["Our DFT code, r²SCAN single point with density of states (22 atoms, 5×5×5 k-mesh, 10×10×10 k-mesh for the density of states, spin-polarised): 42 s on 16 vCPUs (Intel Xeon)."]}}